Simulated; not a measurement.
{"formula": "BaCa2LaRu", "space_group": "P4/mmm", "property": "plasma frequency and Fermi velocity", "method": {"name": "r²SCAN", "program": "The DFT code and BoltzTraP2 26.3.1", "known_error": "In our tests on 28 metals, its plasma frequencies missed the measured ones by 13% in the median and were mostly too high, most of all in the magnets Fe and FeSn, at 1.7 and 2.6 times the measured."}, "notes": ["BoltzTraP2 interpolated the bands from 273 irreducible k-points. The sums over the Fermi surface are at 300 K, without spin–orbit coupling. The plasma frequency is Drude's, unscreened. All electrons are taken to have one mean free path λ, which isn't calculated. Correlations that make electrons heavier are left out.", "These are the figures of the magnetic order that is given, and can change much with that order.", "The remaining notes are on the crystal's structure and ground state.", "r²SCAN can give a metal moments that are too large, or that the real one lacks, and can choose the wrong order."], "caution": "The crystal's structure or ground state is in some doubt; see the notes after the results.", "values": {"plasma_frequency_eV": 2.5, "rms_fermi_velocity_1e5_m_per_s": 3.71, "resistivity_times_mean_free_path_1e-16_ohm_m2": 30.7, "lowest_plasma_frequency_eV": 2.17, "highest_plasma_frequency_eV": 3.06, "resistivity_times_mean_free_path_along_best_axis_1e-16_ohm_m2": 22.4, "resistivity_times_mean_free_path_along_worst_axis_1e-16_ohm_m2": 37.8, "spin_polarisation_of_current_percent": -25}, "structure": {"cell": {"a": 5.984, "c": 5.214}, "sites": [["Ba", "1a", 0, 0, 0], ["Ca", "2e", 0, 0.5, 0.5], ["La", "1c", 0.5, 0.5, 0], ["Ru", "1d", 0.5, 0.5, 0.5]], "relaxed_in": "r²SCAN", "starting_structure": "a calculated one from the Alexandria database"}, "ground_state": {"method": "r²SCAN", "program": "dft", "energy_above_hull_meV_per_atom": 72, "magnetic_order": "ferromagnetic", "kind_of_order_is_decided_in_this_method": false}, "notes_on_the_results": {"notes": ["The plasma frequency is 2.17 eV in the ab plane and 3.06 along c, with a root mean square of 2.50.", "The resistivity times λ is 37.8 × 10⁻¹⁶ Ω m² in the ab plane and 22.4 along c, with a harmonic mean of 30.7.", "The mean plasma frequency is 1.53 eV for the majority spin and 1.98 eV for the minority spin, which add in squares. In these sums the two spins have 0.25 and 0.40 states per eV and atom, with root-mean-square velocities of 3.70 and 3.72 × 10⁵ m/s. With one relaxation time, the current's spin polarisation is 25%, in favour of the minority spin.", "The remaining notes are on the crystal's structure and ground state.", "The magnetic order is undecided, since the lowest states are too close to rank with confidence."]}, "run_times": {"this_property": ["r²SCAN single point with band energies, 5 runs (5 atoms, 640 k-points, spin-polarised): from 15 s (bands at 120 k-points) to 27 s (bands at 320 k-points) on 16 vCPUs, summing to 99 s.", "BoltzTraP2, band interpolation and Boltzmann transport, 3 runs (5 atoms, 8 bands): from 3 s (54 irreducible k-points) to 4 s (273 irreducible k-points) on 4 vCPUs (Intel Xeon), summing to 10 s.", "Together these used 27 vCPU-minutes."]}}